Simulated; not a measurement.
{"fragment": "CH2", "formula": "CH2", "covered_by": "CH3*, 10 in the cell, or 7.4 a nm²", "face": "Mo₃Si(110)", "about": "Part of a network of reactions for the thermal atomic layer deposition of Mo3Si on itself. The slab was cut from the crystal at rev-vdW-DF2's lattice (a = 4.891 Å), and is 6.7 Å thick, with its lowest 44% of atoms held and Si outermost. In rev-vdW-DF2 it had the lowest surface energy of 15 endings of 5 low-index faces that aren't polar, each in its smallest cell, at chemical potentials midway between those of the film's equilibria with its two neighbouring solids. In rev-vdW-DF2's tests of this slab with Cl, CO and an adatom, a finer k-mesh than the energies' moved an energy of adsorption by up to 0.008 eV (0.5%), a wider cell (where the site was the same) by 0.005 eV (0.3%), and more held layers by 0.05 eV (3.1%), where the percentages are of those energies' mean size.", "method": "Plane-wave PAW DFT in our DFT code. rev-vdW-DF2 made the structures and vibrations, from starts that learned potentials proposed, and r²SCAN+rVV10, optB88-vdW and RPBE are single points on those structures. optB88-vdW is close kin to rev-vdW-DF2, so their agreement shows little. RPBE has no dispersion, so it binds large fragments too weakly, to the slab and to each other. A star marks what is adsorbed. Energies are electronic, with no zero-point energy unless they say so. PET-MAD ran with D3 dispersion. The slab is Mo48Si24, with its lowest 32 atoms held, in a cell of 1.35 nm² by 22.5 Å, with a dipole correction. Its k-mesh is 2×2 shifted for structures and 3×3 shifted for energies, which are extrapolated from a Gaussian smearing of 0.2 eV. Each energy had a search for lower electronic states. rev-vdW-DF2's also tested for a magnet, and the other methods have spin only where it found one. In a bond or a structure the slab's atoms are marked (s) and the layer's (l), and z is from the slab's highest atom under the layer alone. Atoms count as bonded within 1.22 times the sum of their covalent radii plus 0.1 Å, and hollows of different stacking aren't told apart. Wavenumbers are with the slab held still, so by the reduced mass the stretch of a bond to one of its atoms is too low, by up to about half where that atom is much the lighter. The layer is held still too, so the stretch of a heavy atom's bond to one of its light atoms can be several times too low. The layer's copies are spectators, and whatever the equation names is added to them. Every structure has that same count, which stay whole on the slab but are arranged anew, and its energy is taken against the layer alone, as its own search arranged it, which needn't be the lowest way. What is added can squeeze the spectators into the rest of a small cell, which can cost more than on a wide face at this coverage. Only a metal atom that is added, bare or in a complex, may bond to spectators, and not if one of its ligands is their like. Any other bond to one counts as another species, and so as another step. Whether such a layer would form, or last at a process's temperature, isn't tested here.", "the_layer_alone_in_rev-vdW-DF2": {"copies_by_their_bonds": {"C to 1 Si": 8, "C to 1 Mo": 2}}, "known_errors": ["Against 9 binding energies of H, O and small molecules on Ru, Rh and Ir, derived from measurements, the mean absolute error was 0.33 eV (29% of the mean size) in rev-vdW-DF2, 0.49 (43%) in r²SCAN+rVV10, 0.33 (29%) in optB88-vdW and 0.29 (25%) in RPBE. In rev-vdW-DF2, all of them were too strong. RPBE's error is mostly that of NH₃ and two alkanes, which it binds too weakly or not at all. In rev-vdW-DF2, 7 differences between them of over 0.2 eV (0.61 on average) were 25% off, and 100% had the right sign. So rev-vdW-DF2 missed our pass mark (0.2 eV and 25%, with differences under 50% off and 85% right in sign). Trends between faces are barely tested. No measured case had a halogen, a precursor or a large ligand, or was on Mo or a compound.", "That check is of clean faces. Among spectators only two values were checked, water's binding among O on Ru and CO's barrier to burning among O on Rh (with 0.44 of a layer, against the measured 0.5), and the mean absolute error was 0.18 eV (20% of the mean size) in rev-vdW-DF2, 0.33 (37%) in r²SCAN+rVV10, 0.18 (21%) in optB88-vdW and 0.27 (30%) in RPBE. These are too few for a pass.", "A lower arrangement may exist. A fragment that is no step's reactant has seldom had such a start.", "Of 161 random states and tops on covered faces, a search twice as long from another seed found one lower by over 0.1 eV for 29 (18%), by 1.12 eV at most, and only a higher one for 25. It found one for 1 of the 2 that had none.", "In 14 random cases with no spin in the narrower cells, VASP's r²SCAN+rVV10 gave the saddles' heights over their two ends within 0.008 eV of this program's on average (1.0% of their mean size), and 0.04 eV at worst."], "search": "The learned potential PET-MAD relaxed 64 starts, and then 32 changes to the lowest. Some were set aside, as a spectator broke up (13 starts). Another learned potential relaxed the lowest again. DFT relaxed 5 of the proposed structures.", "reaction": "CH4(g) → CH2* + H2(g)", "its_energy_eV": {"covered": {"rev-vdW-DF2": 1.52, "r²SCAN+rVV10": 1.61, "optB88-vdW": 1.56, "RPBE": 2.21, "range": "0.69 eV, 40% of their mean size (0.09 eV without RPBE)", "signs": "agree"}, "clean": {"rev-vdW-DF2": 0.89, "r²SCAN+rVV10": 0.98, "optB88-vdW": 0.88, "RPBE": 1.28}}, "rise_from_the_clean_face_eV": {"rev-vdW-DF2": 0.63, "r²SCAN+rVV10": 0.63, "optB88-vdW": 0.69, "RPBE": 0.92, "range": "0.29 eV, 40% of their mean size (0.06 eV without RPBE)", "signs": "agree"}, "in_rev-vdW-DF2": {"bonded": "C to 2 Mo and 1 Si; H to 1 Mo", "bonded_on_the_clean_face": "C to 1 Mo and 1 Si", "bonds_to_the_slab_Å": {"C1–Si(s)": [2.0], "C1–Mo(s)": [2.17, 2.2], "H3–Mo(s)": [1.9]}, "own_bonds_Å": {"C1–H2": 1.1, "C1–H3": 1.19}, "bader_charge_e": -1.02, "bader_charges_e": {"C1": -1.05, "H2": 0.07, "H3": -0.04}, "work_function_eV": {"the_layer_alone": 4.22, "with_it": 4.12}, "wavenumbers_cm-1": "345 383 515 533 729 766 1556 2079 2976", "to_the_nearest_spectators_Å": ["H2–H(l) 2.55", "C1–C(l) 2.81", "C1–C(l) 3.03"], "structure_Å": "C1 0.00 0.00 0.78; H2 -0.07 0.41 1.80; H3 0.74 -0.89 1.04; Mo(s) 0.67 -1.39 -0.80; Mo(s) -0.14 1.51 -0.78; Si(s) -1.79 -0.59 0.11; H(l) -0.12 2.96 1.81; C(l) -2.43 -0.83 1.92; C(l) 2.70 0.91 1.82"}, "run_times": ["a search for a fragment's layers with the learned potential PET-MAD (168 atoms): 8,028 s on 16 vCPUs (AMD EPYC).", "anneals by molecular dynamics, and relaxations with a learned potential, and not DFT (112 atoms): 88 s on one shared H100.", "relaxations with a learned potential, and not DFT, 2 runs (112 to 115 atoms): 1 to 2 s each on one shared H100.", "rev-vdW-DF2 relaxation of a slab in our DFT code, 10 runs (112 to 115 atoms): 105 to 498 s each on 16 vCPUs (AMD EPYC, Intel Xeon).", "rev-vdW-DF2 single point on a slab in our DFT code, with a search for lower electronic states, 5 runs (112 to 115 atoms): 23 to 490 s each on 16 vCPUs (AMD EPYC, Intel Xeon).", "a search for a fragment's poses with the learned potential PET-MAD (75 atoms): 96 s on 16 vCPUs (Intel Xeon).", "a search for a fragment's poses among spectators with the learned potential PET-MAD (115 atoms): 402 s on 16 vCPUs (AMD EPYC).", "r²SCAN+rVV10 single point on a slab in our DFT code, with a search for lower electronic states, 3 runs (112 to 115 atoms): 132 to 211 s each on 16 vCPUs (AMD EPYC).", "optB88-vdW single point on a slab in our DFT code, with a search for lower electronic states, 3 runs (112 to 115 atoms): 62 to 134 s each on 16 vCPUs (AMD EPYC, Intel Xeon).", "RPBE single point on a slab in our DFT code, with a search for lower electronic states, 3 runs (112 to 115 atoms): 38 to 85 s each on 16 vCPUs (AMD EPYC, Intel Xeon).", "rev-vdW-DF2 force constants of an adsorbate by finite differences in our DFT code (115 atoms): 410 s on 16 vCPUs (AMD EPYC)."]}